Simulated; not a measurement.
{"material": "amorphous SiO₂/largely crystalline HfO₂ with an oxide layer of 50% Mg and 50% Nb", "family": "dipole layers between amorphous silica and largely crystalline hafnia", "design": {"dopant": "Nb", "codopant": "Mg", "share": 50}, "added_cations_1e14_per_cm2": {"Mg": 3.63, "Nb": 3.63}, "method": "Learned potentials made this structure. NEP89 quenched the two films, and PET-MAD relaxed them, and then, with every mass set to 25 u, melted the middle of the stack at 5000 K, held it at 3200 K for 4.5 ps, cooled it to 1400 K in 9 ps and then to 100 K, and relaxed it. r²SCAN at 500 eV (PAW, Γ point, dipole correction) then relaxed it for up to 12 steps, towards 0.12 eV/Å. Atoms tagged 0 stayed where the potentials put them, and those tagged 2 moved as one body. The undoped stacks' and crystalline oxides' values were calculated beforehand in the DFT code, with the same PAW files. A threshold shift is the vacuum step of a blank, which is the same stack with a layer of HfO₂, less this stack's.", "check_against_measurements": "This method missed its check: for six elements, differences between mean shifts were 0.32 V off, where 0.25 was allowed and predicting no change gives 0.44. That supports a large change's direction, and not its size. The other quantities are unchecked. No measured shift was compared for Nb.", "limits": "There is no silicon channel, gate metal or fixed charge, and the layer was put at the interface by hand. The potentials have no explicit long-range electrostatics. PET-MAD's energies favour large dipoles more than r²SCAN's do, so it probably exaggerates differences between layers. The slab's free faces can set its gap. The melt's height is fixed by an assumed volume for each oxide, which the added thickness mostly repeats.", "note": "This is one small glass. Its step scatters from glass to glass by 0.6 to 1.2 V, depending on the layer, so only the mean of many is a prediction. A state's shares are as the DFT code divides it among the atoms, and another division would give other shares.", "zero_of_the_shifts": "The blank only adds HfO₂ to HfO₂, which should shift nothing, yet its vacuum step lies 0.26 ± 0.05 V from that of the stack with no layer, for an unknown cause. So the zero of these shifts is unsure by about that much, and those from the blank were mostly more negative than the measured ones. This layer's mean shift is negative from the blank and positive from the stack with no layer, so the calculation doesn't show which way it moves a threshold.", "threshold_shift_of_all_cells_V": {"mean": -0.062, "standard_error": 0.082, "cells": 128, "mean_from_the_stack_with_no_layer": 0.203}, "r2SCAN": {"vacuum_step_hafnia_less_silica_eV": -1.65, "slab_gap_eV": 3.334, "highest_filled_state_shares": {"O": 0.94, "Si": 0.04, "Hf": 0.01, "Mg": 0.01, "Nb": 0.01}, "lowest_empty_state_shares": {"O": 0.32, "Si": 0.01, "Hf": 0.02, "Mg": 0.0, "Nb": 0.66}, "threshold_shift_V": -0.353, "largest_force_left_eV_per_angstrom": 0.087, "dopants": {"Mg": {"effective_coordination_number": 4.81, "oxygen_bond_angstrom": 2.071, "share_of_its_oxygens_on_Si": 0.41, "share_of_its_oxygens_on_Hf": 0.53}, "Nb": {"effective_coordination_number": 4.39, "oxygen_bond_angstrom": 1.899, "share_of_its_oxygens_on_Si": 0.59, "share_of_its_oxygens_on_Hf": 0.29}}, "Si_O_Si_bridges": 40, "oxygens_on_one_Si": 17, "O_O_bonds": 0}, "structure_from_the_learned_potentials": {"cell_angstrom": [10.5, 10.5, 30.0], "elements": "O O Si O Si Si Si O O O O Si O O O O O O O Si O Si O Si O Si Si O O Si O Si O O O O O Si O O Si O Si Si O O Si O O O O Si Si O O O Si O Si O O O O O O O O Si O Si Si O Hf O O Hf O Hf O O Hf O Hf O O O O O Hf Hf O O Hf O O O O Hf O O Hf O O O O O O O Hf Hf O O O O Hf O Hf O Hf Hf O O Hf Hf Hf O O Hf O O Hf O Hf O O O O Hf O Hf O O O O O O Mg O O Nb O Nb Mg O O O Nb O O O O O Nb O Mg Mg", "tags": "0111000110110110100101010110110110111100010001011111101100011000100111012211111112222121122112112121121111221221212222211222112122222111221121211111111111111111111111", "positions_angstrom": [[1.367, 3.552, 9.435], [1.158, 5.672, 11.054], [6.891, 4.826, 10.006], [5.958, 5.447, 11.24], [2.68, 0.043, 7.64], [1.785, 3.06, 7.938], [7.221, 2.867, 6.323], [3.04, 9.364, 13.746], [9.134, 9.79, 11.421], [1.906, 1.447, 7.871], [5.186, 0.952, 13.97], [3.658, 8.24, 12.782], [5.672, 4.278, 9.027], [7.053, 9.525, 14.557], [5.158, 7.909, 13.401], [3.459, 10.0, 8.986], [4.387, 5.103, 13.517], [0.466, 3.497, 7.013], [2.461, 7.602, 8.965], [1.385, 6.669, 16.234], [6.526, 1.433, 5.922], [3.441, 8.406, 17.509], [8.234, 2.994, 7.676], [7.641, 10.105, 10.914], [9.153, 5.465, 6.946], [6.676, 8.48, 13.336], [5.84, 2.32, 13.598], [6.089, 9.77, 7.156], [7.406, 1.182, 10.947], [1.598, 1.915, 15.345], [8.081, 5.749, 9.264], [0.212, 9.584, 11.263], [1.644, 3.089, 11.893], [5.876, 3.805, 6.536], [0.304, 7.612, 15.366], [0.654, 8.27, 12.085], [6.721, 9.232, 11.906], [1.917, 4.25, 10.805], [10.291, 7.312, 8.259], [7.688, 7.738, 7.734], [4.943, 3.433, 7.847], [9.646, 2.316, 11.898], [8.811, 6.591, 8.066], [9.366, 3.856, 6.793], [3.839, 0.305, 6.492], [3.778, 8.494, 11.149], [5.399, 0.698, 6.888], [3.498, 4.596, 10.955], [0.057, 6.099, 13.302], [0.172, 5.172, 15.911], [5.728, 3.317, 14.935], [1.143, 6.722, 12.312], [8.053, 2.432, 11.716], [5.242, 8.067, 8.946], [7.755, 3.707, 10.787], [2.655, 6.931, 12.873], [3.756, 8.474, 9.517], [8.5, 3.417, 5.404], [6.584, 8.789, 8.323], [5.176, 3.06, 12.291], [10.268, 9.278, 18.938], [1.533, 9.385, 7.343], [3.312, 3.668, 7.636], [7.314, 9.8, 9.372], [2.164, 0.476, 15.726], [0.505, 9.265, 9.736], [5.182, 1.82, 8.079], [0.634, 1.92, 12.34], [7.437, 2.322, 13.217], [4.757, 4.597, 11.985], [1.046, 8.33, 8.522], [0.967, 0.43, 11.769], [8.363, 9.628, 23.062], [4.865, 0.564, 24.589], [2.623, 5.704, 15.692], [1.353, 0.249, 19.319], [1.418, 9.423, 20.95], [4.862, 5.372, 19.188], [6.719, 6.498, 19.277], [4.749, 9.311, 20.901], [10.169, 2.768, 20.456], [10.11, 5.496, 22.78], [1.358, 4.377, 23.066], [3.113, 0.24, 22.777], [3.111, 5.488, 22.771], [9.924, 10.197, 14.747], [10.113, 0.245, 22.769], [4.898, 4.082, 20.924], [8.305, 5.142, 19.062], [6.612, 6.964, 24.162], [1.36, 0.562, 24.59], [8.21, 4.203, 17.202], [4.985, 0.464, 18.55], [1.358, 3.004, 24.54], [10.125, 4.158, 18.998], [4.993, 4.65, 16.9], [4.857, 3.006, 24.544], [6.407, 2.949, 16.926], [3.11, 2.962, 22.584], [4.947, 1.582, 20.347], [6.617, 2.651, 20.485], [8.359, 5.816, 24.596], [4.52, 9.494, 17.001], [1.348, 4.058, 20.966], [1.461, 6.854, 20.482], [3.935, 7.117, 18.372], [10.111, 8.219, 22.583], [6.611, 8.217, 22.579], [6.391, 8.135, 20.45], [10.112, 6.966, 24.168], [4.862, 5.814, 24.585], [4.71, 6.747, 20.744], [10.113, 2.969, 22.582], [8.281, 4.173, 20.86], [3.112, 6.961, 24.159], [3.112, 8.214, 22.575], [10.113, 1.712, 24.164], [6.613, 0.245, 22.772], [6.612, 1.71, 24.167], [3.105, 2.82, 20.407], [8.364, 9.15, 20.841], [8.363, 0.563, 24.59], [1.362, 9.628, 23.061], [3.112, 1.711, 24.168], [10.32, 8.024, 20.522], [6.531, 9.567, 19.055], [8.361, 8.258, 24.535], [3.142, 7.983, 20.483], [4.861, 8.256, 24.533], [8.364, 3.004, 24.538], [4.861, 4.373, 23.065], [6.612, 5.492, 22.774], [8.362, 4.38, 23.067], [0.941, 6.643, 17.776], [6.939, 1.515, 18.563], [6.415, 3.952, 18.88], [1.364, 8.256, 24.534], [4.863, 9.627, 23.061], [3.102, 4.344, 19.055], [8.42, 0.072, 19.202], [1.364, 5.815, 24.591], [1.381, 1.605, 20.776], [6.607, 2.966, 22.587], [0.423, 2.452, 16.344], [2.724, 9.192, 18.782], [0.792, 1.933, 13.939], [1.284, 5.281, 19.244], [7.831, 7.319, 13.51], [8.655, 4.538, 14.493], [3.98, 4.488, 15.28], [5.018, 1.565, 16.924], [9.54, 3.729, 15.96], [1.367, 9.324, 14.849], [10.138, 1.3, 18.93], [9.284, 6.844, 19.327], [2.851, 2.993, 15.267], [9.135, 6.435, 14.609], [8.346, 1.533, 20.707], [8.519, 6.888, 16.264], [8.536, 9.822, 17.158], [8.082, 1.965, 15.91], [3.008, 1.321, 18.848], [8.355, 0.07, 15.487], [2.437, 8.089, 16.294], [4.082, 0.013, 15.203], [9.705, 7.869, 17.514]]}, "structure_after_r2SCAN": {"cell_angstrom": [10.5, 10.5, 30.0], "elements": "O O Si O Si Si Si O O O O Si O O O O O O O Si O Si O Si O Si Si O O Si O Si O O O O O Si O O Si O Si Si O O Si O O O O Si Si O O O Si O Si O O O O O O O O Si O Si Si O Hf O O Hf O Hf O O Hf O Hf O O O O O Hf Hf O O Hf O O O O Hf O O Hf O O O O O O O Hf Hf O O O O Hf O Hf O Hf Hf O O Hf Hf Hf O O Hf O O Hf O Hf O O O O Hf O Hf O O O O O O Mg O O Nb O Nb Mg O O O Nb O O O O O Nb O Mg Mg", "tags": "0111000110110110100101010110110110111100010001011111101100011000100111012211111112222121122112112121121111221221212222211222112122222111221121211111111111111111111111", "positions_angstrom": [[1.367, 3.552, 9.435], [1.14, 5.72, 10.981], [6.874, 4.855, 9.994], [5.927, 5.492, 11.206], [2.68, 0.043, 7.64], [1.785, 3.06, 7.938], [7.221, 2.867, 6.323], [2.977, 9.39, 13.675], [9.096, 9.84, 11.406], [1.906, 1.447, 7.871], [5.163, 0.939, 13.871], [3.591, 8.238, 12.751], [5.672, 4.278, 9.027], [6.975, 9.458, 14.455], [5.08, 7.864, 13.352], [3.459, 10.0, 8.986], [4.293, 5.111, 13.414], [0.466, 3.497, 7.013], [2.461, 7.602, 8.965], [1.183, 6.632, 16.091], [6.526, 1.433, 5.922], [3.2, 8.39, 17.348], [8.234, 2.994, 7.676], [7.594, 10.123, 10.905], [9.153, 5.465, 6.946], [6.594, 8.424, 13.242], [5.786, 2.325, 13.503], [6.089, 9.77, 7.156], [7.316, 1.194, 10.92], [1.436, 1.938, 15.272], [8.081, 5.749, 9.264], [0.174, 9.618, 11.252], [1.592, 3.143, 11.9], [5.876, 3.805, 6.536], [0.11, 7.571, 15.212], [0.58, 8.303, 12.101], [6.653, 9.221, 11.84], [1.886, 4.283, 10.786], [10.291, 7.312, 8.259], [7.688, 7.738, 7.734], [4.943, 3.433, 7.847], [9.599, 2.321, 11.75], [8.811, 6.591, 8.066], [9.366, 3.856, 6.793], [3.839, 0.305, 6.492], [3.748, 8.495, 11.134], [5.399, 0.698, 6.888], [3.468, 4.608, 10.88], [-0.028, 6.043, 13.193], [-0.03, 5.153, 15.82], [5.606, 3.33, 14.821], [1.067, 6.738, 12.265], [8.003, 2.439, 11.662], [5.242, 8.067, 8.946], [7.716, 3.736, 10.778], [2.565, 6.951, 12.85], [3.756, 8.474, 9.517], [8.5, 3.417, 5.404], [6.584, 8.789, 8.323], [5.156, 3.075, 12.187], [9.995, 9.228, 18.769], [1.533, 9.385, 7.343], [3.312, 3.668, 7.636], [7.314, 9.8, 9.372], [1.981, 0.476, 15.58], [0.505, 9.265, 9.736], [5.182, 1.82, 8.079], [0.556, 1.972, 12.3], [7.398, 2.323, 13.168], [4.724, 4.612, 11.906], [1.046, 8.33, 8.522], [0.929, 0.461, 11.791], [8.045, 9.558, 22.886], [4.547, 0.493, 24.414], [2.42, 5.66, 15.548], [1.06, 0.211, 19.143], [1.112, 9.38, 20.775], [4.586, 5.326, 19.018], [6.443, 6.454, 19.133], [4.429, 9.264, 20.726], [9.867, 2.714, 20.279], [9.792, 5.426, 22.605], [1.04, 4.307, 22.89], [2.795, 0.17, 22.602], [2.793, 5.417, 22.596], [9.809, 10.197, 14.689], [9.795, 0.175, 22.594], [4.603, 4.03, 20.749], [8.02, 5.101, 18.889], [6.295, 6.893, 23.987], [1.043, 0.492, 24.415], [7.939, 4.243, 17.015], [4.709, 0.452, 18.376], [1.04, 2.934, 24.364], [9.831, 4.087, 18.789], [4.789, 4.647, 16.773], [4.54, 2.935, 24.368], [6.208, 2.925, 16.795], [2.792, 2.891, 22.408], [4.655, 1.545, 20.177], [6.332, 2.6, 20.324], [8.042, 5.746, 24.421], [4.27, 9.492, 16.861], [1.036, 4.01, 20.781], [1.167, 6.808, 20.321], [3.707, 7.11, 18.213], [9.793, 8.148, 22.408], [6.294, 8.147, 22.404], [6.078, 8.093, 20.278], [9.794, 6.896, 23.993], [4.544, 5.744, 24.41], [4.406, 6.697, 20.577], [9.795, 2.899, 22.407], [8.001, 4.115, 20.686], [2.795, 6.89, 23.983], [2.794, 8.143, 22.399], [9.795, 1.642, 23.988], [6.296, 0.174, 22.597], [6.295, 1.64, 23.992], [2.81, 2.775, 20.225], [8.061, 9.075, 20.668], [8.045, 0.492, 24.414], [1.044, 9.557, 22.886], [2.794, 1.64, 23.992], [10.033, 7.973, 20.348], [6.227, 9.538, 18.902], [8.043, 8.187, 24.36], [2.842, 7.929, 20.303], [4.543, 8.185, 24.358], [8.046, 2.934, 24.362], [4.543, 4.302, 22.889], [6.295, 5.422, 22.598], [8.044, 4.309, 22.892], [0.738, 6.635, 17.635], [6.674, 1.481, 18.416], [6.152, 3.91, 18.729], [1.046, 8.186, 24.359], [4.545, 9.556, 22.886], [2.819, 4.308, 18.885], [8.123, 0.018, 19.057], [1.046, 5.745, 24.416], [1.088, 1.559, 20.598], [6.289, 2.895, 22.411], [0.339, 2.491, 16.344], [2.424, 9.147, 18.598], [0.548, 2.043, 13.91], [0.992, 5.233, 19.074], [7.728, 7.246, 13.332], [8.543, 4.46, 14.389], [3.813, 4.486, 15.148], [4.783, 1.558, 16.748], [9.369, 3.676, 15.896], [1.228, 9.302, 14.697], [9.832, 1.248, 18.78], [9.027, 6.78, 19.144], [2.732, 2.955, 15.105], [9.001, 6.36, 14.463], [8.047, 1.464, 20.567], [8.322, 6.867, 16.072], [8.272, 9.793, 17.028], [7.936, 1.944, 15.843], [2.722, 1.285, 18.672], [8.213, 0.062, 15.368], [2.234, 8.047, 16.114], [3.934, 0.099, 15.082], [9.491, 7.826, 17.341]]}, "run_times": ["melt and quench of 2 cells with the learned potential PET-MAD, 64 runs (166 atoms): 3,460 to 5,289 s each on 4 vCPUs (AMD EPYC).", "r²SCAN relaxation, 128 runs (166 atoms): 103 to 1,461 s each on 16 vCPUs (AMD EPYC, Intel Xeon).", "HSE06 single point, 4 runs (166 atoms): 423 to 511 s each on 16 vCPUs (AMD EPYC)."]}